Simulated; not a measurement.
{"formula": "LiVO2", "space_group": "C2/m", "property": "altermagnetism and spin splitting", "method": {"name": "r²SCAN+U (U = 1 eV on V)", "program": "dft", "known_error": "Its classing of a given order agreed with a second analysis for all 137 antiferromagnets in our tests, so it is as sure as the calculated order and structure."}, "notes": ["These values belong to the calculated collinear order, which may well not be the real one, and another order would have others.", "The remaining notes are on the crystal's structure and ground state.", "In our tests on oxides, the gap in r²SCAN with a U missed measured ones by 0.5 eV on average, and was about as often too wide as too narrow.", "r²SCAN+U can choose the wrong magnetic order, or give one to a crystal that really has none.", "With a U, an order of the d orbitals can distort a crystal far more than it really does."], "caution": "The crystal's structure or ground state is in some doubt; see the notes after the results.", "values": {"is_altermagnet": false, "largest_spin_moment_within_a_sphere_μB": 1.48}, "structure": {"cell": {"a": 5.087, "b": 2.905, "c": 5.153, "beta": 110.09}, "sites": [["Li", "2a", 0, 0, 0], ["V", "2d", 0, 0.5, 0.5], ["O", "4i", 0.2402, 0, 0.7315]], "relaxed_in": "r²SCAN+U (U = 1 eV on V)", "starting_structure": "a calculated one from the Materials Project"}, "ground_state": {"method": "r²SCAN+U", "program": "dft", "energy_above_hull_meV_per_atom": 0, "magnetic_order": "antiferromagnetic", "kind_of_order_is_decided_in_this_method": false}, "notes_on_the_results": {"notes": ["In the calculated order, spins are parallel out to 2.91 Å, and opposed in all of the V–V pairs at 2.93 Å. The real crystal's pattern can be another.", "It isn't an altermagnet, since a translation takes one spin's atoms to the other's, which makes the two spins' bands the same at every k-point. None of the orders that were searched is one.", "The remaining notes are on the crystal's structure and ground state.", "The crystal's relaxation began in space group R-3m with 4 atoms in the primitive cell, and didn't keep that symmetry.", "The magnetic order is undecided, since the states that were compared may fill their orbitals differently."]}}